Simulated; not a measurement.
{"formula": "Mg3NiIr2In3", "space_group": "P-62m", "property": "relaxed structure and formation energy", "method": {"name": "r²SCAN", "program": "dft", "known_error": "On alloys and other crystals with few anions or none in our tests, it missed measured formation enthalpies by 0.05 eV per atom and volumes by 1.5% on average. Its competing phases and elements may have used any of our builds. Put on one zero, their energies agreed within 0.13 meV per atom in nine of ten, but about one magnetic run in fifty ended in another state."}, "notes": ["A learned potential took the relaxation's first steps, and DFT finished it. No distortion of lower symmetry was looked for, except any that an order of spins or orbitals brings, so the crystal may be unstable against one.", "The values with spin–orbit coupling rest on a further run, with no atom moved. All the others leave it out.", "The hull is built from a list of measured and predicted phases of these elements, in the same method. Most of those were relaxed by a learned potential and then loosely by DFT, which in a few left the potential's cell as it was.", "In our tests the cohesive energies of 22 transition metals missed by 0.4 eV per atom on average, and a compound carries its elements' errors in proportion.", "The states at the Fermi level are averaged over about 0.1 eV.", "The formation energy is relative to hcp Mg, ferromagnetic fcc Ni, fcc Ir and tetragonal In.", "Our list of phases has no other structure of this formula, so none was compared."], "values": {"formation_energy_eV_per_atom": -0.282, "energy_above_hull_meV_per_atom": 73, "cohesive_energy_eV_per_atom": 3.75, "band_gap_eV": 0.0, "states_at_fermi_level_per_eV_per_atom": 0.4, "unenhanced_sommerfeld_coefficient_mJ_per_K2_per_mol_of_atoms": 0.94, "density_g_per_cm3": 9.15, "volume_Å3_per_atom": 17.34, "magnetic_order": "none", "formation_energy_with_spin_orbit_eV_per_atom": -0.272, "band_gap_with_spin_orbit_eV": 0.0, "states_at_fermi_level_with_spin_orbit_per_eV_per_atom": 0.42, "dimensions_of_bonding": 3, "is_polar": false, "nearest_neighbours_Å": {"Ni–In": 2.62, "Ir–In": 2.77, "Mg–Ir": 2.82}, "neighbours": {"Mg": "4 Ir at 2.82 Å, 1 Ni at 2.97 Å, 6 In (2 at 2.97 and 4 at 3.07 Å) and 2 Mg at 3.14 Å", "Ni": "6 In at 2.62 Å and 3 Mg at 2.97 Å", "Ir": "3 In at 2.77 Å, 6 Mg at 2.82 Å and 2 Ir at 3.14 Å", "In": "2 Ni at 2.62 Å, 2 Ir at 2.77 Å, 6 Mg (2 at 2.97 and 4 at 3.07 Å) and 2 In at 3.14 Å [anticuboctahedron]"}, "shortest_distances_of_other_pairs_Å": {"Ni–Ni": 3.14}, "lowest_mixture_of_other_formulas": [{"formula": "Mg2IrIn", "space_group": "P6_3/mmc", "share_of_atoms": 0.444, "formation_energy_eV_per_atom": -0.379, "structure_is_from": "OQMD"}, {"formula": "MgIrIn", "space_group": "P4_2/mmc", "share_of_atoms": 0.333, "formation_energy_eV_per_atom": -0.412, "structure_is_by_analogy": true}, {"formula": "NiIn", "space_group": "P6/mmm", "share_of_atoms": 0.222, "formation_energy_eV_per_atom": -0.222, "structure_is_from": "the Materials Project"}], "energy_above_that_mixture_meV_per_atom": 73}, "structure": {"cell": {"a": 7.582, "c": 3.135}, "sites": [["Mg", "3f", 0.3912, 0, 0], ["Ni", "1a", 0, 0, 0], ["Ir", "2d", "1/3", "2/3", 0.5], ["In", "3g", 0.7234, 0, 0.5]], "relaxed_in": "r²SCAN", "before_relaxation": {"source": "a calculated one from the Alexandria database", "space_group": "P-62m", "cell": {"a": 7.654, "c": 3.173}, "sites": [["Mg", "3f", 0.3912, 0, 0], ["Ni", "1a", 0, 0, 0], ["Ir", "2d", "1/3", "2/3", 0.5], ["In", "3g", 0.7232, 0, 0.5]]}}, "notes_on_the_results": {"notes": ["No lower state came from starting with parallel or opposed spins."]}, "run_times": {"relaxation_and_ground_state": ["The learned potential PET-OMat, first guess at the structure, which DFT may not use (9 atoms): 8 s on 4 vCPUs (AMD EPYC).", "r²SCAN single point, 10 runs: from 10 s (9 atoms, 300 k-points, light settings) to 41 s (18 atoms, 150 k-points, spin-polarised, light settings) on 4 vCPUs (AMD EPYC), summing to 3.0 min.", "r²SCAN single point, 2 runs (18 atoms, spin-polarised, light settings): 26 s (198 k-points) and 30 s (216 k-points) on 16 vCPUs (AMD EPYC).", "r²SCAN relaxation (9 atoms, 300 k-points, 6 steps): 27 s on 4 vCPUs (AMD EPYC).", "r²SCAN relaxation (9 atoms, 784 k-points, 5 steps): 16 s on 16 vCPUs (AMD EPYC).", "r²SCAN single point with band energies (9 atoms, 351 k-points, bands at 152 k-points): 11 s on 16 vCPUs (AMD EPYC).", "r²SCAN single point with density of states (9 atoms, 144 k-points, 1,152-point k-mesh for the density of states): 20 s on 4 vCPUs (AMD EPYC).", "r²SCAN+SOC single point with density of states (9 atoms, 144 k-points, 1,152-point k-mesh for the density of states): 21 s on 16 vCPUs (AMD EPYC).", "Together these used 43 vCPU-minutes."]}}